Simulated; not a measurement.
{"material": "amorphous B₆₀Li₂₅Si₁₅ oxide", "nominal_atomic_percent": {"B": 25.81, "Li": 10.75, "O": 56.99, "Si": 6.45}, "how_its_cells_were_made": "The learned potential PET-MAD-S 1.6 cooled 6 melts of about 99 atoms (starting temperature 2400 to 3500 K) at 67 to 97 K/ps, with its pressure corrected to DFT's, to 45% of their starting temperature, and then to 300 K in a few ps. VASP, in r²SCAN+rVV10 without spin, then relaxed each glass's atoms and volume at 0 K. Springs kept the hot anions from pairing. So fast a quench leaves more disorder than a real glass has, and the composition may really crystallise or unmix.", "caution": "Some of these results are doubtful; see the notes after them.", "cells": 6, "density": {"method": "The volume that VASP's r²SCAN+rVV10 gave after the learned potential's quench.", "known_error": "It was 4% from the measured density (root mean square) in 45 oxide glasses and dense films.", "g_per_cm3": 2.12}, "thermal_conductivity": {"method": "Calculated by the harmonic theory of Allen and Feldman, in r²SCAN+rVV10 without spin, by our plane-wave PAW DFT code. That relaxed each cell's atoms again at its volume, to 0.003 eV/Å, and found its force constants by perturbation theory, at 500 eV and Γ. They were interpolated to 4×4×4 wavevectors, with the long-ranged forces of the Born charges. A mode's diffusivity sums its couplings to the others by the heat flux, and we gave that sum's delta function a Gaussian's standard deviation of 1.7 to 1.9 meV, which is four spacings of the lower half of the modes. The modes have Bose–Einstein statistics, and the structure is frozen at every temperature. Anharmonicity, the long free paths of sound waves, any electrons' heat and a film's interfaces are left out.", "known_error": "It usually reads low, and it failed its check on films. For about 55 bulk oxide glasses at room temperature, it gave a median 0.8 of the measured value, and 0.65 to 1.1 for eight in ten. About a quarter of those were measured as diffusivities, which we multiplied by our own heat capacities. For 19 oxide and nitride films the median was 0.8 too, but that range was 0.5 to 1.6, and it predicted the changes between one laboratory's films no better than assuming none. In–Zn and In–Ga–Zn oxides read 0.45 to 0.75, and no oxide of Hf or Zr could be checked. Other temperatures are nearly unchecked, and the cold values can be much lower still, as Si₃N₄'s was at 100 K.", "numerical_tests": "In tests on three to fourteen oxide cells each, other k-points, a higher cutoff or HSE06 moved the value at 300 K by under 2%. Twice the atoms moved Al₂O₃'s by 2%, and SiO₂'s by −1 ± 8%. VASP's force constants, with our own sum, agreed within 3% in two cells.", "cautions": ["Some of these results are doubtful; see the notes after them."], "at_300_k_w_per_m_k": 0.772, "its_standard_error_over_the_cells": 0.01, "by_cell_at_300_k_w_per_m_k": {"1": 0.831, "2": 0.778, "3": 0.763, "4": 0.734, "5": 0.781, "6": 0.747}, "thermal_diffusivity_at_300_k_mm2_per_s": 0.382, "by_temperature_w_per_m_k": {"100 K": 0.365, "150 K": 0.507, "200 K": 0.617, "250 K": 0.703, "300 K": 0.772, "400 K": 0.875, "500 K": 0.946, "600 K": 0.997}, "notes_on_the_results": {"cautions": ["In cells 2 and 4, some interpolated modes away from Γ are imaginary, and are left out."]}}, "minimum_thermal_conductivity": {"method": "Cahill and Pohl's formula, for comparison, with the speeds of sound from Voigt's averages of VASP's r²SCAN+rVV10 elastic constants. For those a learned potential proposed how the ions follow a strain.", "known_error": "For about 75 oxides and nitrides, the value at 300 K was a median 1.0 times the measured one, and 0.7 to 1.6 for eight in ten. Such cells' Young's moduli average about a fifth under the measured ones, so the speeds are probably a tenth low.", "longitudinal_and_transverse_speeds_km_per_s": [5.37, 3.06], "at_300_k_w_per_m_k": 1.1, "at_high_temperature_w_per_m_k": 1.3}, "thermodynamics": {"method": "Our harmonic sums over the same r²SCAN+rVV10 modes of our DFT code, at constant volume.", "known_error": "They weren't checked against measurements. They leave out anharmonicity, expansion, the glass transition and the configurational entropy.", "heat_capacity_j_per_g_k": {"100 K": 0.34, "150 K": 0.527, "200 K": 0.692, "250 K": 0.834, "300 K": 0.956, "400 K": 1.15, "500 K": 1.28, "600 K": 1.38}, "vibrational_entropy_at_300_k_j_per_k_and_mole_of_atoms": 13.2, "zero_point_energy_mev_per_atom": 116.0}, "vibrations": {"method": "Our sums over the same harmonic r²SCAN+rVV10 modes and Allen–Feldman diffusivities of our DFT code, with the cells pooled. A participation ratio is 1 where all atoms share a mode's energy equally.", "known_error": "They weren't checked against measurements. In four cells of various glasses, VASP's wavenumbers agreed within about 5 cm⁻¹ (root mean square). So small a cell describes the lowest band poorly, and overstates a localised mode's participation ratio.", "columns": ["per cent of the modes", "their mean diffusivity in mm²/s", "per cent of the conductivity at 300 K", "their mean participation ratio at Γ", "per cent of the infrared intensity at Γ, by the Born charges of every cell"], "by_wavenumber_per_cm": {"0 to 100": [5.9, 0.714, 19.7, 0.39, 0.1], "100 to 200": [11.3, 0.463, 23.7, 0.37, 0.6], "200 to 300": [10.3, 0.394, 17.1, 0.33, 1.6], "300 to 400": [9.8, 0.361, 13.3, 0.34, 2.9], "400 to 500": [9.3, 0.316, 9.6, 0.34, 3.7], "500 to 600": [8.3, 0.258, 5.9, 0.34, 4.3], "600 to 700": [8.8, 0.209, 4.1, 0.27, 4.1], "700 to 800": [6.3, 0.22, 2.5, 0.27, 4.2], "800 to 900": [3.8, 0.231, 1.2, 0.24, 4.4], "900 to 1000": [4.0, 0.207, 0.9, 0.2, 9.2], "1000 to 1100": [4.6, 0.202, 0.7, 0.18, 11.3], "1100 to 1200": [3.8, 0.143, 0.3, 0.15, 9.5], "1200 to 1300": [3.0, 0.2, 0.3, 0.14, 14.6], "1300 to 1400": [4.5, 0.244, 0.3, 0.15, 13.3], "1400 to 1500": [4.5, 0.307, 0.3, 0.16, 12.5], "1500 to 1600": [1.6, 0.244, 0.1, 0.1, 2.9], "1600 to 1700": [0.1, 0.078, 0.0, 0.02, 0.2], "2000 to 2100": [0.1, 0.022, 0.0, 0.02, 0.4]}}, "dielectric_response": {"method": "Perturbation theory in r²SCAN+rVV10 by our DFT code, on a shifted 2×2×2 mesh, with the ions' part from the harmonic modes at Γ. One soft mode can dominate that part in a cell, so these are medians over every cell.", "known_error": "These weren't themselves checked against measurements. In 356 oxide cells both constants were a median 2% above those of a method in VASP, whose static constant erred by about 25% against measured oxides. That one was 1.6 to 1.8 times too high for five of nine films with much La or Zr, and only 0.4 to 0.6 of the four highest measured constants, those of Nb₂O₅, SrTa₂O₆, LaLuO₃ and a bismuth borate.", "electronic_dielectric_constant": 2.31, "static_dielectric_constant": 4.82, "mean_born_charges_e": {"B": 2.21, "Li": 1.07, "O": -1.57, "Si": 3.21}}, "notes_on_the_results": {"caution": ["In these cells, as last relaxed in r²SCAN+rVV10 by our DFT code, boron has only two neighbours within 2 Å at 2 of 154 sites. The learned potential's fast quench often leaves such atoms, which a real glass needn't have. In r²SCAN+rVV10, cells with them typically have a harmonic mode at 1,800 to 2,100 cm⁻¹, which cells without them lack."]}, "run_times": ["r²SCAN+rVV10 relaxation, perturbation theory with a field and Allen–Feldman sums in our DFT code, 6 runs (97 to 102 atoms): 272 to 363 s each on 16 vCPUs (AMD EPYC)."]}